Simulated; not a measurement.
{"formula": "Hf2AsP", "space_group": "R3m", "property": "electric field gradients and quadrupole couplings", "method": {"name": "r²SCAN", "program": "dft", "known_error": "In our tests on 74 crystals, 83 quadrupole couplings of various elements lay typically 10% from the measured ones, and within 25% four times in five, though small ones can be far off."}, "notes": ["The gradients are for atoms at rest. Vzz is the tensor's principal value of largest size. A coupling is the size of eQVzz/h, for the isotope's tabulated quadrupole moment Q (Stone, IAEA, INDC(NDS)-0833, 2021). A site's number counts its element's sites in the structure's order.", "Spin–orbit coupling is left out, which can move the gradients at and beside Hf. In our tests it moved some heavy elements' by next to nothing, and Bi's in Bi₂Se₃ by over half."], "caution": "Some of these results are doubtful; see the notes after them.", "values": {"sites": {"Hf1": {"Vzz_1e21_V_per_m2": -3.72, "asymmetry": 0.0, "isotope": "177Hf", "quadrupole_coupling_size_MHz": 304, "highest_NQR_line_MHz": 65.0}, "Hf2": {"Vzz_1e21_V_per_m2": -5.26, "asymmetry": 0.0, "isotope": "177Hf", "quadrupole_coupling_size_MHz": 429, "highest_NQR_line_MHz": 91.9}, "As": {"Vzz_1e21_V_per_m2": 0.56, "asymmetry": 0.0, "Vzz_axis": "along c", "isotope": "75As", "quadrupole_coupling_size_MHz": 4.22, "highest_NQR_line_MHz": 2.11}, "P": {"Vzz_1e21_V_per_m2": 0.89, "asymmetry": 0.0}}}, "structure": {"cell": {"a": 3.678, "c": 19.212}, "sites": [["Hf", "3a", 0, 0, 0], ["Hf", "3a", 0, 0, 0.1832], ["As", "3a", 0, 0, 0.4238], ["P", "3a", 0, 0, 0.5927]], "relaxed_in": "r²SCAN", "starting_structure": "a calculated one from the Alexandria database"}, "ground_state": {"method": "r²SCAN", "program": "dft", "energy_above_hull_meV_per_atom": 55, "magnetic_order": "none"}, "notes_on_the_results": {"notes": ["By Löwdin's projections, As's p orbital along the axis of Vzz holds 1.29 electrons, and the two across it 1.28 each on average. These counts move charge from anions to cations, so they compare only between sites with like neighbours, and to about 0.03 electron. In our tests an imbalance of under 0.2 electron followed the gradient poorly.", "At Hf1, Hf2 and P, a coarser mesh of k-points may change the gradient by up to a quarter, or by 0.04 × 10²¹ V/m² where it is small.", "The remaining notes are on the crystal's structure and ground state.", "The crystal lies 55 meV per atom above another structure of this formula, one built by analogy with a form of Hf₂SbP, in space group P6_3/mmc."]}, "run_times": {"this_property": ["r²SCAN single point with electric field gradients (4 atoms, 13,500 k-points): 52 s on 16 vCPUs (Intel Xeon).", "r²SCAN single point with electric field gradients (4 atoms, 5,324 k-points): 64 s on 4 vCPUs (Intel Xeon).", "r²SCAN single point (4 atoms, 2,916 k-points): 62 s on 4 vCPUs (Intel Xeon).", "Together these used 22 vCPU-minutes."]}}